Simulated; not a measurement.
{"formula": "Ca3Zn3Al", "space_group": "C2/m", "property": "plasma frequency and Fermi velocity", "method": {"name": "r²SCAN", "program": "The DFT code and BoltzTraP2 26.3.1", "known_error": "In our tests on 28 metals, its plasma frequencies missed the measured ones by 13% in the median and were mostly too high, most of all in the magnets Fe and FeSn, at 1.7 and 2.6 times the measured."}, "notes": ["BoltzTraP2 interpolated the bands from 1256 irreducible k-points. The sums over the Fermi surface are at 300 K, without spin–orbit coupling. The plasma frequency is Drude's, unscreened. All electrons are taken to have one mean free path λ, which isn't calculated. Correlations that make electrons heavier are left out."], "caution": "The crystal's structure or ground state is in some doubt; see the notes after the results.", "structure": {"cell": {"a": 11.238, "b": 4.35, "c": 14.782, "beta": 110.15}, "sites": [["Ca", "4i", 0.0241, 0, 0.3828], ["Ca", "4i", 0.1053, 0, 0.9204], ["Ca", "4i", 0.2505, 0, 0.2329], ["Zn", "4i", 0.3749, 0, 0.4603], ["Zn", "4i", 0.4029, 0, 0.9213], ["Zn", "4i", 0.446, 0, 0.7607], ["Al", "4i", 0.2546, 0, 0.5887]], "relaxed_in": "r²SCAN", "starting_structure": "a calculated one from the Alexandria database"}, "values": {"plasma_frequency_eV": 3.52, "rms_fermi_velocity_1e5_m_per_s": 4.62, "resistivity_times_mean_free_path_1e-16_ohm_m2": 20.1, "lowest_plasma_frequency_eV": 2.72, "highest_plasma_frequency_eV": 4.65, "resistivity_times_mean_free_path_along_best_axis_1e-16_ohm_m2": 12.5, "resistivity_times_mean_free_path_along_worst_axis_1e-16_ohm_m2": 32.4}, "ground_state": {"method": "r²SCAN", "program": "dft", "energy_above_hull_meV_per_atom": 18, "magnetic_order": "none"}, "notes_on_the_results": {"notes": ["The plasma frequency is 4.65 eV along b, 2.84 at 7° from c and 2.72 at 7° from the normal to the bc plane, with a root mean square of 3.52. On their own k-mesh, these sums have 0.54 states per eV and atom at the Fermi level.", "The resistivity times λ is 12.5 × 10⁻¹⁶ Ω m² along b, 26.2 at 4° from c and 32.4 at 4° from the normal to the bc plane, with a harmonic mean of 20.1.", "The remaining notes are on the crystal's structure and ground state.", "Another structure of this formula, one built by analogy with a form of Ca₃Ni₃Al, in space group Cmcm, lies 15 meV per atom below the crystal."]}, "run_times": {"this_property": ["r²SCAN single point with band energies, 7 runs (14 atoms, 144 k-points): from 13 s (bands at 82 k-points) to 46 s (bands at 320 k-points) on 16 vCPUs (AMD EPYC), summing to 3.5 min.", "BoltzTraP2, band interpolation and Boltzmann transport, 4 runs (14 atoms, 9 bands): from 3 s (82 irreducible k-points) to 7 s (1,256 irreducible k-points) on 4 vCPUs, summing to 18 s.", "Together these used 57 vCPU-minutes."]}}